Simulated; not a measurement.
{"formula": "MoO3", "space_group": "Pna2_1", "property": "point defect", "of": {"defect": "N on O's site", "site": ["O", "4a", 0.2488, 0.271, 0.0362]}, "method": {"name": "HSE06 supercell at one k-point, with the atoms held where r²SCAN left them after a search in PBEsol, and corrected for its size", "program": "VASP 6.6.1, with our DFT code for the band gap and the permittivities, and pydefect 0.10.1 for the correction"}, "notes": ["In such a compound of Mo, HSE06's gap may be too wide as well as too narrow, and the levels' depths err with it.", "The remaining notes are on the crystal's structure and ground state.", "The gap in r²SCAN is typically 20 to 30% too narrow, by our tests."], "caution": "Some of these results are doubtful; see the notes after them.", "values": {"host_band_gap_eV": 3.08, "stable_charges": null, "transition_levels": [{"charges": "+3/+2", "above_valence_band_eV": 1.74, "below_conduction_band_eV": 1.34}, {"charges": "+2/-1", "above_valence_band_eV": null, "below_conduction_band_eV": null}]}, "structure": {"cell": {"a": 5.587, "b": 5.423, "c": 7.163}, "sites": [["Mo", "4a", 0.0834, 0.006, 0], ["O", "4a", 0.0083, 0.9309, 0.2479], ["O", "4a", 0.1987, 0.2867, 0.4594], ["O", "4a", 0.2488, 0.271, 0.0362]], "relaxed_in": "r²SCAN", "starting_structure": "a calculated one from the Materials Project"}, "ground_state": {"method": "r²SCAN", "program": "our DFT code", "energy_above_hull_meV_per_atom": 0, "magnetic_order": "none"}, "notes_on_the_results": {"notes": ["Charges from +3 to −1 were calculated, in a supercell of 64 atoms whose images lie 10.6 Å apart. There, at one mean-value k-point, away from Γ, VASP relaxed 17 defect structures with PBEsol, and then, with r²SCAN, the best at each charge that the defect held. A relaxation stops, often at its first step in the second functional, once it is predicted to gain under 4 meV more in the first or 8 meV in the second, and that gain is counted. One that runs out of steps may have up to 50 meV left. The size correction (after Kumagai and Oba) uses a static permittivity of 10 to 125 by axis. Of three sites it is on the one that is lowest at a charge of −1, by 0.00 and 0.17 eV in PBEsol. Its other charges were started only there, and on another site its levels may differ.", "VASP then ran HSE06 on five of the defect's structures and on the perfect cell, with the atoms held. Those are the states that were stable in r²SCAN or might become so, and the hybrid hasn't tested any other charge. The valence-band top is the perfect cell's highest level, moved by r²SCAN's step from its k-point to the true top, and the gap of 3.1 eV is HSE06's by our DFT code.", "The study in r²SCAN has these doubts. The closed shell at a charge of +1 came out unstable beside a stable open one, from whose structure it wasn't started. So a lower form or spin of it may have been missed, and its energy and levels aren't settled. The hybrid ran only on its structures, so a level beside a charge of +1 isn't settled here either.", "As the Fermi level rises through the gap, the defect's charge seems to go from +3 to +2, then −1. (+3/+2) lies 1.74 eV above the valence-band top and 1.34 eV below the conduction-band bottom. (+2/−1) isn't settled, and came out 1.93 eV above the valence-band top and 1.15 eV below the conduction-band bottom. It takes more than one electron at once (negative U), and there the charge +1 lies 0.40 eV higher and 0 lies 0.50 eV higher.", "Counting from the valence-band top, the study from r²SCAN's energies, in the same gap, has (+3/+2) at 1.61 eV; (+2/−1) at 1.85 eV. Not all of that study's levels are settled.", "At a charge of −1, it has 1 Mo at 1.68 Å, where O had 1 Mo at 1.73 Å. At a charge of +2, with one unpaired electron and 79% of the atoms' spin on one N and one O, it has 1 O at 1.35 Å, where O had 1 Mo at 1.73 Å (of which 1 Mo is now 2.09 Å away), and lies 0.5 Å off the site, and one O atom has moved 0.8 Å towards the defect's site. At a charge of +3, it has 1 O at 1.23 Å, where O had 1 Mo at 1.73 Å (of which 1 Mo is now 2.31 Å away), and lies 0.4 Å off the site, and one O atom has moved 1.1 Å towards the defect's site.", "At a charge of +3, HSE06 leaves a force of 1.4 eV/Å, net of any in the perfect cell, on an atom, so that state might gain up to some tenths of an eV by relaxing.", "At a charge of +3 at least one starting structure didn't settle, or rearranged the whole cell, and is left out.", "No charge more positive than +3 was calculated, though it may reach one, so a level may be missing. Only the nearest neighbours are listed, so longer bonds may be left out.", "The remaining notes are on the crystal's structure and ground state.", "The crystal's relaxation began in space group Pc with 16 atoms in the primitive cell, and ended within 0.03 Å of the higher symmetry of space group Pna2_1."], "on_the_method": {"known_error": "Only two deep acceptors' levels were checked, which were 0.06 and 0.13 eV deeper than measured."}}, "run_times": {"this_property": ["Our DFT code, r²SCAN single point (16 atoms, 48 k-points): 7 s on 4 vCPUs (AMD EPYC).", "Our DFT code, HSE06 single point with band energies (16 atoms, 54 k-points, bands at 3 k-points): 83 s on 16 vCPUs (AMD EPYC).", "Our DFT code, r²SCAN single point with band energies (16 atoms, 96 k-points, bands at 4 k-points): 16 s on 4 vCPUs (AMD EPYC).", "Our DFT code, r²SCAN DFPT Γ-point phonons, permittivity and Born charges with their ground state (16 atoms, 72 k-points, further k-points of its own for the field's response): 53 s on 16 vCPUs (AMD EPYC).", "Our DFT code, r²SCAN DFPT Γ-point phonons with their ground state (16 atoms, 280 k-points): 2.0 min on 16 vCPUs (AMD EPYC).", "pydefect, finite-size charge corrections, 22 runs: 2 to 4 s each on 4 vCPUs (AMD EPYC), summing to 61 s.", "Its runs, timed or not, include those on the perfect crystal, and the semilocal search for the defect's structures."]}}